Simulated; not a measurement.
{"formula": "Rh5Zn2Sn", "space_group": "I4/mmm", "property": "electric field gradients and quadrupole couplings", "method": {"name": "r²SCAN", "program": "dft", "known_error": "In our tests on 74 crystals, 83 quadrupole couplings of various elements lay typically 10% from the measured ones, and within 25% four times in five, though small ones can be far off."}, "notes": ["The gradients are for atoms at rest. Vzz is the tensor's principal value of largest size. A coupling is the size of eQVzz/h, for the isotope's tabulated quadrupole moment Q (Stone, IAEA, INDC(NDS)-0833, 2021). A site's number counts its element's sites in the structure's order.", "Spin–orbit coupling is left out, which can move the gradients at and beside Sn. In our tests it moved some heavy elements' by next to nothing, and Bi's in Bi₂Se₃ by over half."], "caution": "Some of these results are doubtful; see the notes after them.", "structure": {"cell": {"a": 4.039, "c": 13.939}, "sites": [["Rh", "2a", 0, 0, 0], ["Rh", "8g", 0, 0.5, 0.132], ["Zn", "4e", 0, 0, 0.2494], ["Sn", "2b", 0, 0, 0.5]], "relaxed_in": "r²SCAN", "starting_structure": "a calculated one from the Alexandria database"}, "values": {"sites": {"Rh1": {"Vzz_1e21_V_per_m2": -2.75, "asymmetry": 0.0}, "Rh2": {"Vzz_1e21_V_per_m2": -2.93, "asymmetry": 0.92}, "Zn": {"Vzz_1e21_V_per_m2": -0.27, "asymmetry": 0.0, "Vzz_axis": "along c", "isotope": "67Zn", "quadrupole_coupling_size_MHz": 0.805, "highest_NQR_line_MHz": 0.242}, "Sn": {"Vzz_1e21_V_per_m2": -2.35, "asymmetry": 0.0}}}, "ground_state": {"method": "r²SCAN", "program": "dft", "energy_above_hull_meV_per_atom": 65, "magnetic_order": "none"}, "notes_on_the_results": {"notes": ["At Rh1, Rh2 and Sn, a coarser mesh of k-points may change the gradient by up to a quarter, or by 0.04 × 10²¹ V/m² where it is small.", "Where the asymmetry is near 1, Vzz's sign and axis say little."]}, "run_times": {"this_property": ["r²SCAN single point with electric field gradients (8 atoms, 3,456 k-points): 19 s on 16 vCPUs (Intel Xeon).", "r²SCAN single point with electric field gradients (8 atoms, 1,728 k-points): 32 s on 4 vCPUs (Intel Xeon).", "Together these used 7.2 vCPU-minutes."]}}